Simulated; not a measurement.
{"formula": "Ag2AuGeSe4", "space_group": "I-4", "property": "optical response and colour of a metal", "method": {"name": "r²SCAN+rVV10", "program": "dft", "known_error": "In our tests on 21 metals, its reflectance near 633 nm missed the measured one by 4 percentage points in the median, but by 19 to 28 in copper, TiN and AuAl₂, and in an earlier test by 38 in VN."}, "notes": ["The spectrum is that of independent particles, without local fields or spin–orbit coupling. The free electrons' damping isn't calculated, but taken as 0.1 eV. The transitions between bands are smeared by 0.1 eV, and their lifetimes, which would smooth peaks and dips, are left out.", "A reflectance is a flat surface's at normal incidence, and the colour is that of its mirror reflection in daylight. They and ε are means over polarisations. The film is free-standing and has that mean ε, and the sunlight is AM1.5G. The sphere is far smaller than the wavelength, and a value for a range is a mean over photon energy. The dip is the lowest clear local minimum from 390 to 750 nm, and its place is only rough.", "r²SCAN+rVV10 puts the filled d bands of Ag too high, so any transitions from them begin too low, in a true metal by some tenths of an eV.", "The lowest plasmon is taken as the first energy at which ε₁ rises through zero with an ε₂ under 2, or under 5 if that zero is sharp. The strongest peak of energy loss can lie far higher. Over 8 eV ε₁ often grazes zero, so the plasmon can be many eV wide, and another zero could have counted. Its energy hasn't been tested against measurement."], "structure": {"cell": {"a": 5.883, "c": 11.592}, "sites": [["Ag", "2a", 0, 0, 0], ["Ag", "2c", 0, 0.5, 0.25], ["Au", "2b", 0, 0, 0.5], ["Ge", "2d", 0, 0.5, 0.75], ["Se", "8g", 0.231, 0.2638, 0.6302]], "relaxed_in": "r²SCAN+rVV10", "starting_structure": "a calculated one from the Alexandria database"}, "values": {"unscreened_plasma_energy_of_free_electrons_eV": 2.56, "least_unscreened_plasma_energy_over_polarisations_eV": 2.45, "polarisation_of_plasmon_and_onset": "none, as they are those of the mean ε", "lowest_plasmon_eV": 14.2, "interband_onset_eV": null, "reflectance_percent": {"450 nm": 23, "550 nm": 21, "633 nm": 24, "650 nm": 26}, "permittivity_at_633_nm": {"ε1": 4.0, "ε2": 5.2}, "dip_in_reflectance": {"wavelength_nm": 500, "reflectance_percent": 19}, "interband_ε2": {"0.5 eV": 15, "0.75 eV": 14, "1 eV": 6.1, "1.25 eV": 3.2, "1.5 eV": 2.2, "2 eV": 4.7, "3 eV": 4.8, "5 eV": 6.6}, "colour_CIELAB": {"L*": 53, "a*": 6, "b*": -3, "C*": 7}, "sunlight_absorbed_by_an_opaque_piece_percent": 70, "daylight_through_a_10_nm_film_percent": 65, "width_of_hyperbolic_range_eV": 0.0, "absorption_of_a_small_sphere_in_water_um2_per_um3": {"400 to 700 nm": 10, "700 to 1350 nm": 12}, "mean_interband_ε2_from_800_to_2500_nm": 7.7}, "ground_state": {"method": "r²SCAN+rVV10", "program": "dft", "energy_above_hull_meV_per_atom": 92, "magnetic_order": "none"}, "notes_on_the_results": {"notes": ["The free electrons' plasma energy is 2.56 eV (2.6 across c and 2.4 along c). The mean ε₁ first rises through zero at 1.24 eV, but with an ε₂ of 3.7 that is too damped to count as a plasmon. With such a loss a zero counts only if its width is under a fifth of its energy, and this one's width is 0.46 eV. The lowest zero that is sharp, or has little loss, is the plasmon at 14.20 eV.", "Up to 8 eV, the mean ε₂ of the transitions between bands has local peaks of 6.0 at 1.8 eV, 6.8 at 3.4 eV and 8.2 at 4.7 eV. It is already over 1 at 0.3 eV, the lowest energy that is looked at, so no onset is given. A clear window, in which it stays under 1 just above the plasmon, is looked for only where the plasmon lies under 5 eV.", "At 633 nm, depending on the polarisation, it reflects 23% across c and 27% along c, a contrast of 5 points by the unrounded values.", "Between 0.5 and 5 eV, a small sphere of it in water absorbs with its most prominent peak at 1.17 eV, where its cross-section for each volume is 21 μm² per μm³ and ε is −1.5 + 4.9i for the polarisation that absorbs most. By 5 eV that cross-section has risen further, to 43. The sphere's plasmon needs ε₁ near −3.5 and a small ε₂.", "From 7.58 eV to 7.75 eV, ε₁ is negative for one polarisation and positive for another, and that is the widest of several such stretches. But to count as hyperbolic it has to be larger in size than ε₂ in both, and no such range is 0.05 eV wide. Within that stretch it comes nearest at 7.68 eV, where ε is 0.07 + 5.4i across c and −0.14 + 5.6i along c."]}, "run_times": {"this_property": ["r²SCAN+rVV10 single point with independent-particle optics (8 atoms, 288 k-points, 144-point k-mesh for the optics, 124 bands, k·p interpolation between the k-points): 76 s on 4 vCPUs (AMD EPYC)."]}}